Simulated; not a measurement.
{"formula": "ScTiAu6", "space_group": "Pmm2", "property": "orbital make-up of the electronic states", "method": {"name": "r²SCAN, with Löwdin's projections of the states", "program": "our DFT code", "known_error": "In our tests on 61 crystals, our DFT code and VASP agreed within 0.05 eV on a centre and 1 point on a share nine times in ten, but another choice of orbitals often changes a share by 10 to 60% of itself, and typically moves a centre by 0.1 eV, or by 0.3 for an early metal's d and 0.7 for a metal's p."}, "notes": ["Our DFT code projects the states on free atoms' orbitals, made orthogonal by Löwdin's method, and our own script averages over energy, so counts and shares are approximate.", "A shell's centre is the mean energy of the middle 80% of its filled states, over all its element's atoms, and its marks are the means around their 10% and 90% points. Its count includes its share of the bonds, so a formally empty shell has one too.", "Energies are from the Fermi level, and states are counted down to −12 eV, or −17 for Sc 3d and Ti 3d. A shell may have gaps between its marks, so its centre is a mean and needn't be a level. Weight in a distant band can pull a mark far out, and the centre too.", "Densities of states are of both spins, and are converged to about 5%, except beside narrow peaks and in dips. Those at the Fermi level are averaged over about 0.1 eV, so beside a steep edge they take in its tail.", "The rest of the states lies in shells that aren't named, such as most elements' outer s, or in no orbital, as between the atoms. Most metals' empty p shells aren't projected on, so their neighbours' counts and shares take in part of that weight.", "The d shell of Sc is wide enough to take in part of the neighbours' states, so its weight in the filled states and at the Fermi level can be too high.", "These states are calculated without spin–orbit coupling, which would split Au 5d.", "The remaining notes are on the crystal's structure and ground state.", "r²SCAN can give a metal moments that are too large, or that the real one lacks, and can choose the wrong order."], "caution": "The crystal's structure or ground state is in some doubt; see the notes after the results.", "structure": {"cell": {"a": 4.798, "b": 5.866, "c": 4.949}, "sites": [["Sc", "1a", 0, 0, 0], ["Ti", "1d", 0.5, 0.5, 0.3109], ["Au", "1b", 0, 0.5, 0.0097], ["Au", "1c", 0.5, 0, 0.3155], ["Au", "2g", 0, 0.2554, 0.496], ["Au", "2h", 0.5, 0.255, 0.8195]], "relaxed_in": "r²SCAN", "starting_structure": "a calculated one from the Open Quantum Materials Database"}, "values": {"filled_shells": {"Sc 3d": {"electrons_per_atom": 1.9, "centre_eV": -2.95, "lower_mark_eV": -6.6, "upper_mark_eV": -0.4}, "Ti 3d": {"electrons_per_atom": 2.9, "centre_eV": -2.03, "lower_mark_eV": -6.1, "upper_mark_eV": -0.2}, "Au 5d": {"electrons_per_atom": 9.7, "centre_eV": -4.9, "lower_mark_eV": -6.6, "upper_mark_eV": -3.0}}, "states_at_the_fermi_level_per_eV_per_atom": 0.34, "mean_states_per_eV_per_atom_in_ranges_from_the_fermi_level": {"−1.5 to 0 eV": 0.42, "−0.3 to 0 eV": 0.43, "0 to 0.3 eV": 0.37, "0 to 1.5 eV": 0.72}, "shares_at_the_fermi_level_percent": {"Ti 3d": 36, "Sc 3d": 17, "Au 5d": 13, "the rest": 35}, "states_at_the_fermi_level_per_eV_per_atom_of_its_element": {"Sc 3d": 0.45, "Ti 3d": 0.98, "Au 5d": 0.058}}, "ground_state": {"method": "r²SCAN", "program": "our DFT code", "energy_above_hull_meV_per_atom": 27, "magnetic_order": "ferromagnetic", "kind_of_order_is_decided_in_this_method": false}, "notes_on_the_results": {"notes": ["Within 1.5 eV of the Fermi level the density of states, per eV and atom and averaged over about 0.1 eV, is highest (1.21) at +1.45 eV. Within 1.5 eV of the Fermi level it is lowest (0.29) at −1.20 eV.", "The remaining notes are on the crystal's structure and ground state.", "The magnetic order is undecided, since the lowest states are too close to rank with confidence."]}, "run_times": {"this_property": ["Our DFT code, r²SCAN single point with density of states (8 atoms, 336 k-points, 2,002-point k-mesh for the density of states, spin-polarised): 79 s on 16 vCPUs (AMD EPYC)."]}}